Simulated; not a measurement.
{"formula": "InGa2As3", "space_group": "Cc", "property": "surface energy and band edges", "of": {"face": "(0 1 0)", "termination": "InGaAs, with As at 0.11 Å beneath it as cut"}, "method": {"name": "r²SCAN+rVV10 on a slab, with HSE06 for the band edges that are marked so", "program": "dft", "known_error": "In our tests on ten faces, ionisation energies were on average 0.4 eV off in HSE06 and 0.8 in r²SCAN, and up to 1.1 and 1.7 too low (MgO), and seven faces' affinities 0.3 and 0.4 eV off on average, and up to 0.9 and 1.2; the surface energy is untested."}, "notes": ["The cut breaks 4.2 Ga–As (2.46 Å) and 4.2 In–As (2.62 Å) bonds per nm², for the two new faces together.", "The slab is bare and stoichiometric. A learned potential (PET-OMat) chose its cut and starting positions, from which r²SCAN+rVV10 relaxed it, with its middle held. A reconstruction may have been missed."], "caution": "The crystal's structure or ground state is in some doubt; see the notes after the results.", "structure": {"cell": {"a": 7.085, "b": 12.295, "c": 7.073, "beta": 109.27}, "sites": [["In", "4a", 0, 0.086, 0], ["Ga", "4a", 0.0003, 0.417, -0.0001], ["Ga", "4a", 0.4992, 0.246, -0.0006], ["As", "4a", 0.364, 0.4071, 0.1102], ["As", "4a", 0.3675, 0.2399, 0.6302], ["As", "4a", 0.3918, 0.0817, 0.1321]], "relaxed_in": "r²SCAN+rVV10", "starting_structure": "a calculated one from the Alexandria database", "slab": {"atoms": 36, "thickness_A": 18.4, "surface_cell": {"a": 7.07, "b": 7.08, "gamma": 109.3}}}, "values": {"surface_energy_J_per_m2": 0.78, "ionisation_energy_eV": 5.08, "electron_affinity_eV": 4.43, "ionisation_energy_hse06_eV": 5.22, "electron_affinity_hse06_eV": 4.21, "gap_at_face_eV": 0.64, "tensile_surface_stress_averaged_over_directions_N_per_m": 0.5, "outer_atoms_move_out_from_slab_middle_A": {"In": -0.42, "Ga": -0.49, "As": 0.22}}, "ground_state": {"method": "r²SCAN+rVV10", "program": "dft", "energy_above_hull_meV_per_atom": 11, "magnetic_order": "none"}, "notes_on_the_results": {"notes": ["The remaining notes are on the crystal's structure and ground state.", "At its size, the gap in r²SCAN+rVV10 is typically 20 to 40% too narrow, by our tests, and can be under half the real one."]}, "run_times": {"this_property": ["The learned potential PET-OMat, first guess at the structure, which DFT may not use (12 atoms): 11 s on 4 vCPUs (AMD EPYC).", "The learned potential PET-OMat, screening and relaxations of candidate slabs, 5 runs (at most 128 atoms): from 69 s (1 face) to 4.3 min (14 faces) on 16 vCPUs, summing to 11 min.", "r²SCAN+rVV10 relaxation in a fixed cell (24 atoms, 16 k-points, cell with vacuum, 4 steps): 2.0 min on 4 vCPUs (Intel Xeon 6975P-C).", "r²SCAN+rVV10 single point, 3 runs: from 17 s (12 atoms, 96 k-points) to 1.8 min (24 atoms, 16 k-points, cell with vacuum) on 4 vCPUs, summing to 3.0 min.", "r²SCAN+rVV10 relaxation in a fixed cell, 3 runs (cell with vacuum): from 44 s (60 atoms, 4 k-points, 4 steps) to 2.5 min (96 atoms, 4 k-points, 4 steps) on 16 vCPUs (AMD EPYC), summing to 4.1 min.", "r²SCAN+rVV10 single point, 25 runs: from 15 s (12 atoms, 112 k-points) to 5.2 min (72 atoms, 40 k-points, cell with vacuum) on 16 vCPUs (AMD EPYC), summing to 42 min.", "r²SCAN+rVV10 single point, 3 runs: from 21 s to 32 s (both of those: 12 atoms, 96 k-points) on 4 vCPUs (AMD EPYC), summing to 84 s.", "r²SCAN+rVV10 single point with band energies, 2 runs (cell with vacuum): 54 s (36 atoms, 16 k-points, bands at 20 k-points) and 4.8 min (96 atoms, 9 k-points, bands at 12 k-points) on 16 vCPUs (AMD EPYC).", "r²SCAN+rVV10 single point with band energies (12 atoms, 4×4×4 k-mesh, bands at 1 k-point): 19 s on 4 vCPUs (AMD EPYC).", "HSE06 single point with band energies (12 atoms, 4×4×4 k-mesh, bands at 2 k-points): 58 s on 16 vCPUs (AMD EPYC).", "HSE06 single point, 2 runs (cell with vacuum): 72 s (24 atoms, 9 k-points) and 4.8 min (60 atoms, 4 k-points) on 16 vCPUs (AMD EPYC).", "Together these used 19 vCPU-hours.", "These runs were for 8 cuts of its faces together."]}}